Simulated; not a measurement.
{"formula": "CsCN5", "space_group": "P2_1/c", "property": "elastic stiffness", "method": {"name": "r²SCAN, from the stresses under strains of about 1% with the atoms relaxed, at 0 K", "program": "dft", "known_error": "In our tests of r²SCAN on semiconductors and insulators without moments, the bulk modulus was typically 6% from the measured one (167 crystals), and the shear modulus 4%, mostly too high (57)."}, "notes": ["The constants are the independent ones, in Voigt's notation, with x along a and y in the plane of a and b.", "The first three moduli are a polycrystal's, as Hill's means of Reuss's and Voigt's bounds, and they give the sound speeds and the Debye temperature. The hydrostatic bulk modulus is a single crystal's, in the limit of zero pressure. The minimum conductivity is Cahill's estimate of what vibrations alone would carry in the same solid fully disordered, at high temperature, and isn't the crystal's.", "An elastically stable crystal can still have unstable vibrations.", "The remaining notes are on the crystal's structure and ground state.", "The gap in r²SCAN is typically 20 to 30% too narrow, by our tests."], "structure": {"cell": {"a": 4.438, "b": 8.737, "c": 11.881, "beta": 93.81}, "sites": [["Cs", "4e", 0.0886, 0.0276, 0.1909], ["C", "4e", 0.2729, 0.6432, 0.0158], ["N", "4e", 0.0575, 0.5455, 0.9661], ["N", "4e", 0.3803, 0.6496, 0.1242], ["N", "4e", 0.3971, 0.1823, 0.9769], ["N", "4e", 0.4075, 0.7466, 0.952], ["N", "4e", 0.413, 0.2405, 0.8739]], "relaxed_in": "r²SCAN", "starting_structure": "a measured one from the Crystallography Open Database"}, "values": {"bulk_modulus_GPa": 20.1, "shear_modulus_GPa": 7.1, "young_modulus_GPa": 19.1, "poisson_ratio": 0.34, "elastically_stable": true, "elastic_constants_GPa": {"C11": 29.6, "C12": 18.2, "C13": 15.8, "C22": 23.6, "C23": 16.6, "C33": 32.8, "C44": 6.2, "C55": 7.2, "C66": 13.7, "C15": 3.1, "C25": 2.4, "C35": 3.5, "C46": 1.9}, "density_g_per_cm3": 3.11, "hydrostatic_bulk_modulus_GPa": 19.4, "bulk_modulus_bounds_GPa": [19.4, 20.8], "shear_modulus_bounds_GPa": [6.4, 7.8], "universal_anisotropy_index": 1.1, "bulk_over_shear_modulus": 2.83, "young_moduli_along_x_y_z_GPa": [15.0, 10.5, 20.2], "linear_compressibilities_along_x_y_z_per_TPa": [13.7, 24.2, 13.9], "longitudinal_sound_speed_km_per_s": 3.08, "transverse_sound_speed_km_per_s": 1.51, "mean_sound_speed_km_per_s": 1.7, "debye_temperature_K": 199, "minimum_lattice_thermal_conductivity_W_per_m_K": 0.53}, "ground_state": {"method": "r²SCAN", "program": "dft", "energy_above_hull_meV_per_atom": 244, "magnetic_order": "none"}, "run_times": {"this_property": ["r²SCAN relaxation in a fixed cell for the elastic constants, 9 runs (28 atoms, 40 k-points): from 13 s (5 steps) to 34 s (8 steps) on 16 vCPUs (AMD EPYC), summing to 3.9 min."]}}